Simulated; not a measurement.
{"film": "hydrogenated amorphous carbon (a-C:H) with 36% H", "guest": "Mn", "method": "Plane-wave PAW DFT in our DFT code, at Γ, in fixed periodic cells with one added atom of the guest. Many starts were proposed by a learned potential, and r²SCAN found every structure here, with a cutoff of 330 eV, coarse grids and a held total spin. Energies are single points at those structures, with a free spin and the program's search for lower electronic states, in r²SCAN, r²SCAN+rVV10 and PBEsol at 570 eV, and in HSE06 and DD-PBE0 at 510 eV. (The cutoffs are smooth, and the program's warnings quote their upper ends, 10% higher.) Another method may prefer another site, spin or path than r²SCAN's. DD-PBE0 is PBE0 with 1/ε∞ of exact exchange, here 0.27. A full shell with a wide gap was tested for a magnetic state only in r²SCAN. There is no spin–orbit coupling, and no thermal or zero-point term. A cell's highest filled and lowest empty Kohn–Sham levels are given where they lie at the guest, shifted for its images, which can put them outside the gap.", "cells": "The film is modelled by 5 periodic cells, with no surface, which were chosen from 12 for a low energy and a wide gap. Each was built from chosen groups, with no dangling bond, by Wooten, Winer and Weaire's bond switching on our own rough springs, at a chosen 1.75 g/cm³, so its chemistry is assumed, and a deposited film has more defects. The learned potential PET-MAD-S 1.6 then relaxed each, with or without a brief anneal, and kept whichever of 20 or more local disturbances lowered it, and r²SCAN+rVV10 relaxed it to zero stress. This record uses 2 of them.", "check_against_measurements": "We found no measured energy of solution or charge level to check these against. Ten ions' bonds in silica, two silicate glasses and As₂Se₃ were a mean of 3.7% from those in X-ray absorption, and mostly too long, which missed our mark of 3%. The measured ions have compensating charges nearby, which these lack, and six are in a glass of another composition.", "known_errors": "Cells scatter by a median 0.14 eV, and in 10 trials another seed's first search moved the stablest energy by a mean of 0.15 eV (each about 6% of a typical one), and at worst by 0.65 eV. In cells four times as large, 9 energies at charge +1 moved by a mean of 0.02 eV (about 1%), 16 at +2 by 0.10 eV (2%), and 10 at higher charges by 0.25 eV (5%), and at worst by 0.53 eV. About a tenth of charged sites have a potential that is centred away from the guest, and can be further off. VASP's r²SCAN, at the same structures, differed from 21 energies of solution by a mean of 0.04 eV (1.5%). A search twice as hard found a site over 0.1 eV lower for 16 of 81 charges, and ended that much higher for 3. Real films have rarer and deeper sites, and other defects, than a few small cells do, and their density may differ.", "film_alone": {"atoms_in_a_cell": {"C": 96, "H": 54}, "density_g_per_cm3": 1.75, "r²SCAN_permittivity_at_Γ_as_a_median_of_three_cells": {"static": 3.82, "optical": 3.73}, "gap_at_Γ_eV": {"r²SCAN": 2.42, "r²SCAN+rVV10": 2.41, "PBEsol": 2.22, "HSE06": 3.15, "DD-PBE0": 4.03}}, "definitions": "An energy of solution is that of moving one atom from its own crystal (Mn started in its antiferromagnetic tetragonal (γ) form, which in r²SCAN and r²SCAN+rVV10 slides to bcc, relaxed in each semilocal method on a dense mesh), or from the vacuum, to the lowest site found in a cell. Any electrons go to or from the middle of that method's gap. A real contact sets another Fermi level, and each eV higher adds the charge × 1 eV, so a negative energy needn't mean that the metal dissolves. A charge is the whole cell's, and needn't be the guest's oxidation state. Its images are corrected by Kumagai and Oba's scheme. Charges from 0 to +2 were tried. A learned potential relaxed over 100 starts in a cell, in its voids and its bonds, and at each charge r²SCAN relaxed the lowest few and some others. In cell 1 r²SCAN also started from low sites found there for Cu. The guest replaces no atom, so a slow reaction with the film could end lower. A charge has values only if r²SCAN leaves no loose electron, hole or spin in the film in at least half of the cells, though the film's own bonds may take up or give a pair of electrons. A level under 0 or over the gap lies in a band. Two of the film's atoms count as bonded up to 0.33 Å over their covalent radii's sum, unless both are Si, Ge, B or P and they share two or more N, O or C neighbours. A bond is listed as broken or made only if their distance also changes by over 0.5 Å, and a metal's contacts with metals, Si or Ge aren't listed.", "stablest_charge_at_mid-gap": {"r²SCAN": "0", "r²SCAN+rVV10": "0", "PBEsol": "0", "HSE06": "0", "DD-PBE0": "0"}, "its_mean_energy_of_solution_eV": {"from_its_crystal": {"r²SCAN": 0.82, "r²SCAN+rVV10": 0.75, "PBEsol": 1.43}, "from_the_free_atom": {"r²SCAN": -2.4, "r²SCAN+rVV10": -2.71, "PBEsol": -3.12, "HSE06": -1.62, "DD-PBE0": -1.58}}, "references'_moments_μB": {"the_free_atom": 5.0, "an_atom_of_its_crystal": {"r²SCAN": 3.7, "r²SCAN+rVV10": 3.7, "PBEsol": 0.9}}, "mean_charge_levels_over_the_valence_edge_eV": {"r²SCAN": {"+2/+1": -1.14, "+1/0": 0.46}, "r²SCAN+rVV10": {"+2/+1": -1.14, "+1/0": 0.46}, "PBEsol": {"+2/+1": -1.33, "+1/0": 0.58}, "HSE06": {"+2/+1": -0.7, "+1/0": 0.66}, "DD-PBE0": {"+2/+1": -0.25, "+1/0": 1.07}}, "methods_agree_on": {"the_stablest_charge": true, "the_sign_from_its_crystal": true, "the_sign_from_the_free_atom": true}, "by_charge": {"0": {"mean_from_its_crystal_eV": {"r²SCAN": 0.82, "r²SCAN+rVV10": 0.75, "PBEsol": 1.43}, "mean_from_the_free_atom_eV": {"r²SCAN": -2.4, "r²SCAN+rVV10": -2.71, "PBEsol": -3.12, "HSE06": -1.62, "DD-PBE0": -1.58}, "r²SCAN_lowest_sites": {"cell 1": {"from_its_crystal_eV": 1.46, "film's_bonds_changed": {"broken": {"C–H": 1}, "made": {"C–H": 1}}, "neighbours_Å": "C 1.98, C 2.04, C 2.05, C 2.09", "guest's_Bader_charge_e": 0.97, "cell's_moment_μB": 3.0, "guest's_Hirshfeld_moment_μB": 3.44, "highest_filled_level": {"over_the_film's_valence_edge_eV": 0.56, "share_on_the_guest": 0.39}, "atoms_within_3.6_Å_of_the_guest_xyz": "C 0.03 -1.86 0.67; C 0.89 -0.85 -1.63; C 0.23 0.37 -2.00; C -0.84 -1.12 1.55; H 0.70 2.37 0.27; H 1.01 -2.09 1.09; H -1.91 -1.17 1.30; H 0.85 1.24 -2.19; C 0.03 -2.07 -1.94; C -0.36 -2.78 -0.52; C 2.38 -1.01 -1.49; H 2.61 -1.45 -0.52; H -1.90 2.36 0.11; C -0.91 0.11 -3.00; C -0.58 -0.89 3.00; H 2.86 -0.02 -1.48; H 0.18 2.67 1.95; C 0.54 3.16 1.04; C -1.13 -1.46 -2.86; C -2.92 -0.31 -1.77; H -2.48 0.60 2.32; H -0.25 1.25 3.21; C -2.40 -1.54 -2.03; C -2.25 0.66 -2.60"}, "cell 2": {"from_its_crystal_eV": 0.18, "film's_bonds_changed": {"broken": {"C–C": 1, "C–H": 1}, "made": {"C–H": 1}}, "neighbours_Å": "C 2.11, C 2.16, C 2.23, C 2.25, C 2.25, C 2.34", "guest's_Bader_charge_e": 1.16, "cell's_moment_μB": 5.0, "guest's_Hirshfeld_moment_μB": 4.19, "atoms_within_3.6_Å_of_the_guest_xyz": "C 0.11 1.86 -0.99; C -0.71 -1.93 0.67; C -0.31 -2.10 -0.69; C 0.49 -1.69 1.41; C 1.23 1.09 -1.54; C 2.17 0.70 -0.54; C 1.10 -2.10 -0.74; C 1.61 -1.87 0.56; C 2.13 1.19 0.73; C 0.27 2.60 0.22; H -1.55 0.24 -2.19; H -0.96 -2.13 -1.55; H -1.64 -0.34 2.26; C 1.35 2.37 1.05; H 2.82 -0.09 -0.84; H -2.97 -0.16 0.16; C 1.37 0.42 -2.74; H 1.66 -2.12 -1.66; C -0.97 2.31 -1.94; C 2.55 0.60 1.98; C -1.88 -2.30 1.53; C -1.49 1.16 -2.79; C 0.59 -1.89 2.88; C -1.87 -1.33 2.68"}}}, "+1": {"mean_from_its_crystal_eV": {"r²SCAN": 1.57, "r²SCAN+rVV10": 1.49, "PBEsol": 1.96}, "mean_from_the_free_atom_eV": {"r²SCAN": -1.65, "r²SCAN+rVV10": -1.97, "PBEsol": -2.59, "HSE06": -0.7, "DD-PBE0": -0.63}, "r²SCAN_lowest_sites": {"cell 1": {"from_its_crystal_eV": 2.09, "charge_correction_in_that_eV": 0.49, "film's_bonds_changed": "none", "neighbours_Å": "C 2.09, C 2.13, C 2.20, C 2.64", "guest's_Bader_charge_e": 1.08, "cell's_moment_μB": 4.0, "guest's_Hirshfeld_moment_μB": 3.99, "atoms_within_3.6_Å_of_the_guest_xyz": "C 0.79 -1.80 0.71; C -0.08 -1.28 1.70; C 1.06 0.27 -1.91; C 1.68 -0.90 -1.56; H -1.07 2.33 0.29; H -1.11 -1.63 1.69; C -2.08 -0.33 -1.59; H 1.85 -1.76 0.95; H 1.59 1.22 -1.88; H 1.51 2.35 0.44; C 0.44 -2.80 -0.42; C -0.11 0.07 -2.89; C -1.42 0.64 -2.44; C -1.58 -1.58 -1.88; C 0.82 -2.12 -1.84; H -1.67 0.33 2.44; C -0.34 -1.50 -2.75; C 0.51 -0.85 3.04; C -3.12 0.15 -0.73; H 1.57 -0.63 2.83; H -2.70 1.45 1.42; C -0.98 -3.28 -0.38; H -3.49 -0.48 0.07; H 1.00 2.67 2.11; C 3.14 -1.09 -1.28"}, "cell 2": {"from_its_crystal_eV": 1.05, "charge_correction_in_that_eV": 0.49, "film's_bonds_changed": {"broken": {"C–C": 1, "C–H": 1}, "made": {"C–H": 1}}, "neighbours_Å": "C 2.08, C 2.08, C 2.11, C 2.12, C 2.16, C 2.18, C 2.21, C 2.21, C 2.23", "guest's_Bader_charge_e": 1.13, "cell's_moment_μB": 2.0, "guest's_Hirshfeld_moment_μB": 2.78, "highest_filled_level": {"over_the_film's_valence_edge_eV": -0.95, "share_on_the_guest": 0.26}, "atoms_within_3.6_Å_of_the_guest_xyz": "C 1.79 0.95 -0.49; C 0.79 1.29 -1.43; C -0.76 -1.87 -0.62; C 1.51 1.21 0.86; C 0.03 -1.57 1.49; C -0.37 1.95 -0.88; C 0.67 -1.99 -0.67; C 1.16 -1.77 0.63; C -1.16 -1.75 0.75; C -0.27 2.72 0.34; H 2.60 0.36 -0.85; H -1.42 -1.90 -1.48; C 0.75 2.42 1.20; C 0.90 0.55 -2.63; H 1.24 -2.09 -1.58; H -2.05 0.33 -2.09; C 2.03 0.68 2.10; H -2.10 -0.18 2.35; H 1.79 -0.07 -2.69; C 2.49 -1.75 1.32; C -1.46 2.39 -1.83; H -3.44 -0.01 0.22; C 0.13 -1.76 2.97; C 2.42 -0.70 2.47; C -2.35 -2.13 1.60; H 3.53 -0.43 0.01; C -1.97 1.25 -2.69"}}}, "+2": {"mean_from_its_crystal_eV": {"r²SCAN": 3.92, "r²SCAN+rVV10": 3.83, "PBEsol": 4.4}, "mean_from_the_free_atom_eV": {"r²SCAN": 0.7, "r²SCAN+rVV10": 0.38, "PBEsol": -0.15, "HSE06": 1.58, "DD-PBE0": 1.63}, "r²SCAN_lowest_sites": {"cell 1": {"from_its_crystal_eV": 4.51, "charge_correction_in_that_eV": 1.84, "film's_bonds_changed": "none", "neighbours_Å": "C 2.10, H 2.15, C 2.21, C 2.23, C 2.43", "guest's_Bader_charge_e": 1.28, "cell's_moment_μB": 5.0, "guest's_Hirshfeld_moment_μB": 4.3, "lowest_empty_level": {"over_the_film's_valence_edge_eV": -0.85, "share_on_the_guest": 0.4}, "atoms_within_3.6_Å_of_the_guest_xyz": "C 0.42 -0.80 -1.90; H -2.06 -0.52 -0.33; C 0.92 0.70 1.89; C 1.98 0.22 1.01; H -0.44 -0.19 -2.20; C -0.15 -2.43 0.09; C -1.25 -2.10 0.87; C 0.15 -2.23 -1.41; C 0.46 1.98 1.73; C 2.42 -1.04 0.67; C -2.45 -1.27 0.39; H 0.61 0.10 2.74; C 2.60 1.19 0.13; C 1.91 2.23 -0.34; C 0.81 2.80 0.49; C -0.45 2.97 -0.38; H -2.63 0.54 1.62; C 1.58 -0.71 -2.63; H -0.24 2.85 -1.44; C 2.07 -2.30 1.33; C 1.03 -3.22 0.72; C -3.12 -0.43 1.53; H 1.26 1.22 -3.08"}, "cell 2": {"from_its_crystal_eV": 3.34, "charge_correction_in_that_eV": 1.86, "film's_bonds_changed": {"broken": {"C–C": 1, "C–H": 1}, "made": {"C–H": 1}}, "neighbours_Å": "C 2.13, C 2.14, C 2.15, C 2.17, C 2.22, C 2.23, C 2.27, C 2.28, C 2.29", "guest's_Bader_charge_e": 1.22, "cell's_moment_μB": 3.0, "guest's_Hirshfeld_moment_μB": 3.54, "lowest_empty_level": {"over_the_film's_valence_edge_eV": -1.64, "share_on_the_guest": 0.38}, "atoms_within_3.6_Å_of_the_guest_xyz": "C 0.90 1.24 -1.48; C 1.88 0.88 -0.53; C -0.66 -1.93 -0.66; C 0.14 -1.62 1.44; C -1.05 -1.83 0.71; C -0.23 1.99 -0.97; C 1.72 1.25 0.80; C 1.28 -1.80 0.57; C 0.78 -2.03 -0.72; C -0.12 2.72 0.26; H 2.64 0.20 -0.87; H -1.32 -1.96 -1.52; C 0.92 2.42 1.12; H -1.93 0.32 -2.14; C 1.03 0.54 -2.70; H 1.33 -2.11 -1.64; C 2.16 0.67 2.03; H -1.99 -0.21 2.29; C -1.34 2.39 -1.89; H -3.33 -0.05 0.17; H 1.91 -0.09 -2.76; C 2.61 -1.77 1.25; C 0.25 -1.78 2.91; C -2.24 -2.18 1.55; C -1.85 1.23 -2.74; C 2.54 -0.72 2.40"}}}}, "doubts": ["Some of these results are doubtful; see the notes after them."], "notes_on_the_results": {"doubts": ["No lower charge than the stablest was tried.", "At charge 0 in cell 1, the film ends 1.11 eV lower in r²SCAN once the guest is taken out again, and that gain isn't counted.", "At charge +1, the cells' sites rank quite differently in DD-PBE0 than in r²SCAN, so the mean there is probably too high, and its levels unsure.", "At charge +2 in cell 1, in PBEsol, a hole lies in the film, or in a new bond between its anions.", "At charge +2 in cell 2, the state in PBEsol has a moment of about 1 μB, but the structure was found with 3.", "At charge +2, the cells' sites rank quite differently in DD-PBE0 than in r²SCAN, so the mean there is probably too high, and its levels unsure."]}, "run_times": ["the guest's starting places, by geometry alone, 2 runs: 15 to 18 s each on 4 vCPUs (AMD EPYC 9755).", "relaxations with a learned potential, and not DFT, 12 runs (151 atoms): 7 to 29 s each on one shared H100.", "relaxations at each charge, in r²SCAN at the searches' cutoff, in our DFT code, 2 runs (151 atoms): 209 to 239 s each on one H100.", "relaxations at each charge, in r²SCAN at the searches' cutoff, in our DFT code, 4 runs (151 atoms): 413 to 2,471 s each on 4 vCPUs (AMD EPYC 9755).", "relaxations of the film with the guest taken out, in r²SCAN at the searches' cutoff, in our DFT code, 6 runs (150 atoms): 87 to 218 s each on 4 vCPUs (AMD EPYC 9755).", "single points in r²SCAN, with the search for lower states, in our DFT code, 6 runs (150 atoms): 59 to 515 s each on 8 vCPUs (AMD EPYC 9755).", "single points in r²SCAN, then r²SCAN+rVV10, then PBEsol, with the search for lower states, in our DFT code, 8 runs (150 to 151 atoms): 64 to 283 s each on 8 vCPUs (AMD EPYC, AMD EPYC 9755).", "single points in HSE06, then DD-PBE0, with the search for lower states, in our DFT code, 2 runs (150 atoms): 14 s each on one H200.", "single points in HSE06, then DD-PBE0, with the search for lower states, in our DFT code, 6 runs (151 atoms): 27 to 54 s each on one H100.", "the free atom in r²SCAN, in our DFT code (1 atoms): 28 s on 8 vCPUs (AMD EPYC).", "the free atom in r²SCAN+rVV10, in our DFT code (1 atoms): 37 s on 8 vCPUs (AMD EPYC).", "the free atom in PBEsol, in our DFT code (1 atoms): 21 s on 8 vCPUs (AMD EPYC).", "the free atom in HSE06, in our DFT code (1 atoms): 31 s on 8 vCPUs (AMD EPYC).", "the free atom in DD-PBE0, in our DFT code (1 atoms): 84 s on 8 vCPUs (Intel Xeon Platinum 8259CL).", "the guest's own crystal, relaxed in r²SCAN, in our DFT code (2 atoms): 22 s on 8 vCPUs (AMD EPYC).", "the guest's own crystal, relaxed in r²SCAN+rVV10, in our DFT code (2 atoms): 30 s on 8 vCPUs (AMD EPYC).", "the guest's own crystal, relaxed in PBEsol, in our DFT code (2 atoms): 14 s on 8 vCPUs (AMD EPYC)."]}